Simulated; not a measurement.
{"material": "Fm-3m YH₂(111) on Pm-3m NbIr₃(111)", "family": "joints between two conductors", "design": {"substrate": "NbIr3", "film": "YH2", "fit": 1}, "method": "One abrupt interface between two stoichiometric slabs in vacuum, at 0 K, with the film strained to the substrate. Each crystal was relaxed beforehand in r²SCAN+rVV10 in VASP. The learned potential PET-MAD ranked its faces and endings, and with D3 chose the arrangement, and but for a ferromagnet set the film's thinning and inner displacements and each slab's far face, which DFT holds as they are. r²SCAN+rVV10 in our DFT code (PAW, 480 eV, dipole correction) relaxed up to 6 Å on each side of the interface, and the same atoms of each slab alone, for up to three pairs of endings. The values are those of the pair with the highest work of separation less what its two cuts cost in the potential.", "check_against_measurements": {"summary": "The works were compared with published values for 30 pairs. The 6 pairs of solid elements, whose values rest on estimated surface energies, were 0.27 J/m² off (root mean square), but the 24 of a metal on a carbide, nitride or boride, mostly measured as liquid drops and then raised by 28% (the median by which the solid metals' calculated surface energies exceed their liquids' measured surface tensions), were 1.3 J/m² too high on average, and their differences hardly beat predicting none (1.15 against 1.26 J/m²). The work functions of 41 faces, nearly all of elements, were 0.31 eV off, and 0.11 eV too low on average. Works between other compounds, and the distance, are unchecked. About a fifth of the library was added after this comparison: most of its magnets, ordered alloys and semimetals, every crystal of over 24 atoms, and those with Pr, Nd or a noble gas.", "properties": {"work of separation": {"bar": "missed, with an error in a change of 1.18 J/m², against a bar of 0.45 and 1.44 for predicting no change", "least_change_taken_as_resolved": "1.45 J/m²"}, "contact potential": {"bar": "missed, with an error in a change of 0.41 eV, against a bar of 0.30 and 0.82 for predicting no change", "least_change_taken_as_resolved": "0.45 eV"}}}, "warnings": ["Nothing tests whether the two crystals would react, or whether this interface could be grown. Other faces, endings or oxygen contents can give very different values."], "caution": "Some of these results are doubtful; see the notes after them.", "substrate": {"formula": "NbIr3", "space_group": "Pm-3m", "lattice_lengths_A": [3.888, 3.888, 3.888], "face": "(111)", "cells_in_the_ending": 1, "outer_planes_before_relaxing": "NbIr₃, NbIr₃ at 2.2 Å", "bare_work_function_eV": 5.33}, "film": {"formula": "YH2", "space_group": "Fm-3m", "lattice_lengths_A": [5.192, 5.192, 5.192], "face": "(111)", "cells_in_the_ending": 1, "outer_planes_before_relaxing": "H, Y at 0.7 Å, H at 1.5 Å, H at 3.0 Å", "bare_work_function_eV": 2.99}, "fit": "7 cells of YH₂(111) on 3 of NbIr₃(111), with [2-31] along [1-21], in 78.5 Å² and 156 atoms; the film is strained by −1.9% and −1.9% in the plane and +0.8% along its normal", "values": {"work_of_separation_J_per_m2": 2.89, "shortest_distance_across_A": 1.71, "contact_potential_eV": -2.35}, "standard_errors": {}, "definitions": {"work_of_separation_J_per_m2": "The energy to part the interface into two relaxed slabs, with the film still strained.", "shortest_distance_across_A": "The shortest distance between an atom of the substrate and one of the film.", "contact_potential_eV": "The film's work function less the substrate's, on the bare faces that join."}, "search": ["the learned potential PET-MAD, with D3's dispersion, relaxed 32 placings, and has a work of separation of 3.07 J/m² for this one", "NbIr₃ ends, before relaxing and in one cell of its face, in NbIr₃, NbIr₃ at 2.2 Å", "YH₂ ends, before relaxing and in one cell of its face, in H, Y at 0.7 Å, H at 1.5 Å, H at 3.0 Å"], "other_endings": [], "bonding": "shortest distance across 1.71 Å (H–Ir, the film's atom first); contacts within 1.17 times their covalent radii and 0.7 Å of both atoms' shortest: H–Ir 1.3 per nm² at 1.71 Å, H–Nb 2.5 per nm² at 1.99–2.04 Å, Y–Ir 15.3 per nm² at 2.71–3.37 Å, Y–Nb 1.3 per nm² at 3.08 Å", "structure": {"cell_A": [[0.0, 9.523, 0.0], [-8.247, -4.762, 0.0], [0.0, 0.0, 38.4]], "symbols": "Nb Ir Ir Ir Nb Ir Ir Ir Nb Ir Ir Ir Nb Ir Ir Ir Nb Ir Ir Ir Nb Ir Ir Ir Nb Ir Ir Ir Nb Ir Ir Ir Nb Ir Ir Ir Nb Ir Ir Ir Nb Ir Ir Ir Nb Ir Ir Ir Nb Ir Ir Ir Nb Ir Ir Ir Nb Ir Ir Ir Nb Ir Ir Ir Nb Ir Ir Ir Nb Ir Ir Ir H Y H H Y H H Y H H Y H H Y H H Y H H Y H H Y H H Y H H Y H H Y H H Y H H Y H H Y H H Y H H Y H H Y H H Y H H Y H H Y H H Y H H Y H H Y H H Y H H Y H H Y H H Y H H Y H", "substrate_atoms": 72, "positions_from_the_learned_potential_A": [[-2.75, 1.59, 7.31], [-6.84, 3.95, 7.33], [-5.5, 1.62, 7.33], [-4.15, 3.95, 7.33], [-5.5, 3.18, 9.46], [-1.38, 0.79, 9.51], [-2.75, 3.17, 9.51], [-4.12, 0.8, 9.51], [-5.5, -0.0, 11.76], [-4.12, 2.38, 11.76], [-2.75, -0.0, 11.76], [-6.87, 2.38, 11.76], [-2.75, 1.58, 13.96], [-6.87, 3.96, 14.0], [-5.48, 1.59, 14.0], [-4.13, 3.97, 14.0], [-5.49, 3.17, 16.39], [-1.39, 0.78, 16.29], [-2.77, 3.16, 16.21], [-4.11, 0.78, 16.29], [-5.58, -0.07, 18.38], [-4.11, 2.42, 18.57], [-5.5, 4.76, 18.57], [-6.84, 2.31, 18.52], [-5.5, 6.35, 7.31], [-1.34, 3.95, 7.33], [-8.25, -3.14, 7.33], [-6.9, -0.82, 7.33], [-0.0, 3.18, 9.46], [-4.13, 5.56, 9.51], [-5.5, -1.59, 9.51], [-6.87, -3.97, 9.51], [0.0, 0.0, 11.76], [-6.87, -2.38, 11.76], [-5.5, 4.76, 11.76], [-1.37, 2.38, 11.76], [-5.5, 6.35, 13.94], [-1.38, 3.97, 13.98], [-0.0, 1.57, 14.0], [-6.87, -0.79, 13.99], [-0.02, 3.16, 16.21], [-4.14, 5.56, 16.22], [-5.48, -1.6, 16.22], [-6.86, 5.54, 16.22], [-8.21, 4.77, 18.41], [-6.94, -2.37, 18.37], [-0.02, 4.74, 18.29], [-1.37, 2.45, 18.46], [-8.24, 1.59, 7.31], [-4.09, -0.81, 7.33], [-2.75, 6.38, 7.33], [-1.41, 8.71, 7.33], [-2.75, -1.59, 9.46], [-6.88, 0.79, 9.51], [-0.0, 7.93, 9.51], [-1.37, 5.56, 9.51], [-2.75, 4.76, 11.76], [-1.37, 7.14, 11.76], [0.0, 4.76, 11.76], [-4.12, 7.14, 11.76], [-8.24, 1.6, 13.94], [-4.12, -0.8, 14.01], [-2.76, 6.36, 13.99], [-1.38, -0.79, 14.02], [-2.74, -1.58, 16.41], [-6.86, 0.8, 16.18], [-8.23, 3.17, 16.24], [-1.39, 5.58, 16.17], [-2.73, 4.81, 18.31], [-1.3, 7.12, 18.52], [-2.75, 0.05, 18.63], [-4.14, 7.11, 18.54], [-4.44, -1.28, 31.09], [-4.82, 0.76, 30.13], [-2.86, 0.08, 29.41], [-4.82, 0.76, 27.94], [-2.86, 0.08, 27.13], [-4.43, -1.28, 26.36], [-2.87, 0.07, 24.89], [-4.43, -1.3, 24.1], [-4.82, 0.76, 23.41], [-4.46, -1.15, 21.89], [-4.8, 0.91, 21.17], [-2.84, 0.08, 20.35], [-0.9, 8.92, 31.09], [-1.29, 1.44, 30.13], [-7.57, -4.0, 29.41], [-1.29, 1.44, 27.94], [-7.57, -4.0, 27.13], [-0.9, 8.92, 26.36], [-7.58, -4.0, 24.88], [-0.91, 8.93, 24.12], [-1.28, 1.45, 23.38], [-0.96, -0.52, 21.92], [-1.3, 1.5, 21.09], [-7.83, -4.28, 20.31], [-2.08, 5.52, 31.09], [-2.47, 7.56, 30.13], [-0.5, 6.89, 29.41], [-2.47, 7.56, 27.94], [-0.5, 6.88, 27.13], [-2.07, 5.52, 26.36], [-0.52, 6.87, 24.88], [-2.06, 5.52, 24.1], [-2.47, 7.56, 23.35], [-2.12, 5.48, 21.81], [-2.52, 7.52, 21.03], [-0.54, 6.83, 21.9], [-5.62, 4.84, 31.09], [-6.0, -2.64, 30.13], [-4.04, 6.2, 29.41], [-6.0, -2.64, 27.94], [-4.04, 6.2, 27.13], [-5.61, 4.84, 26.36], [-4.03, 6.19, 24.87], [-5.63, 4.85, 24.12], [-6.02, -2.63, 23.33], [-5.81, 4.88, 21.91], [-5.92, -2.68, 20.92], [-4.09, 6.19, 21.97], [-6.8, 1.44, 31.09], [-7.18, 3.48, 30.13], [-5.21, 2.8, 29.41], [-7.18, 3.48, 27.94], [-5.21, 2.8, 27.13], [-6.79, 1.44, 26.36], [-5.23, 2.81, 24.89], [-6.79, 1.42, 24.14], [-7.21, 3.47, 23.4], [-6.79, 1.26, 21.93], [-7.21, 3.39, 21.14], [-5.27, 2.83, 22.1], [-7.97, -1.96, 31.09], [-0.11, 4.84, 30.13], [-6.39, -0.6, 29.41], [-0.11, 4.84, 27.94], [-6.39, -0.6, 27.13], [-7.96, -1.96, 26.36], [-6.39, -0.61, 24.88], [-7.95, -1.96, 24.11], [-0.09, 4.83, 23.35], [-7.82, -1.99, 21.83], [-0.15, 4.83, 20.98], [-6.16, -0.47, 20.31], [-3.26, 2.12, 31.09], [-3.65, 4.16, 30.13], [-1.68, 3.48, 29.41], [-3.65, 4.16, 27.94], [-1.68, 3.48, 27.13], [-3.25, 2.12, 26.36], [-1.67, 3.49, 24.88], [-3.24, 2.11, 24.18], [-3.65, 4.15, 23.4], [-3.21, 2.07, 21.98], [-3.74, 4.13, 21.17], [-1.66, 3.49, 21.92]], "relaxed_positions_A": [[-2.75, 1.59, 7.31], [-6.84, 3.95, 7.33], [-5.5, 1.62, 7.33], [-4.15, 3.95, 7.33], [-5.5, 3.18, 9.46], [-1.38, 0.79, 9.51], [-2.75, 3.17, 9.51], [-4.12, 0.8, 9.51], [-5.5, 0.0, 11.76], [-4.12, 2.38, 11.76], [-2.75, 0.0, 11.76], [-6.87, 2.38, 11.76], [-2.75, 1.58, 13.97], [-6.87, 3.96, 14.01], [-5.49, 1.59, 14.01], [-4.14, 3.96, 14.0], [-5.5, 3.16, 16.42], [-1.38, 0.78, 16.29], [-2.77, 3.16, 16.22], [-4.13, 0.78, 16.28], [-5.58, -0.08, 18.4], [-4.1, 2.43, 18.6], [-5.52, 4.76, 18.55], [-6.84, 2.3, 18.53], [-5.5, 6.35, 7.31], [-1.34, 3.95, 7.33], [-8.25, -3.14, 7.33], [-6.9, -0.82, 7.33], [-0.0, 3.18, 9.46], [-4.13, 5.56, 9.51], [-5.5, -1.59, 9.51], [-6.87, -3.97, 9.51], [0.0, 0.0, 11.76], [-6.87, -2.38, 11.76], [-5.5, 4.76, 11.76], [-1.37, 2.38, 11.76], [-5.49, 6.34, 13.95], [-1.38, 3.97, 13.99], [-0.0, 1.58, 14.0], [-6.87, -0.8, 13.99], [-0.02, 3.17, 16.21], [-4.14, 5.56, 16.23], [-5.49, -1.59, 16.23], [-6.86, 5.53, 16.23], [-8.22, 4.76, 18.43], [-6.95, -2.38, 18.37], [-0.03, 4.73, 18.32], [-1.35, 2.44, 18.43], [-8.24, 1.59, 7.31], [-4.09, -0.81, 7.33], [-2.75, 6.38, 7.33], [-1.41, 8.71, 7.33], [-2.75, -1.59, 9.46], [-6.88, 0.79, 9.51], [-0.0, 7.93, 9.51], [-1.37, 5.56, 9.51], [-2.75, 4.76, 11.76], [-1.37, 7.14, 11.76], [0.0, 4.76, 11.76], [-4.12, 7.14, 11.76], [-8.25, 1.59, 13.95], [-4.11, -0.79, 14.02], [-2.76, 6.36, 14.0], [-1.38, -0.8, 14.02], [-2.74, -1.58, 16.42], [-6.86, 0.79, 16.19], [-8.24, 3.18, 16.24], [-1.39, 5.58, 16.19], [-2.73, 4.8, 18.33], [-1.29, 7.1, 18.54], [-2.75, 0.04, 18.62], [-4.15, 7.1, 18.56], [-4.45, -1.26, 31.08], [-4.83, 0.78, 30.12], [-2.87, 0.1, 29.41], [-4.83, 0.78, 27.93], [-2.87, 0.1, 27.13], [-4.44, -1.26, 26.36], [-2.88, 0.1, 24.89], [-4.44, -1.26, 24.14], [-4.83, 0.78, 23.39], [-4.46, -1.12, 21.9], [-4.81, 0.9, 21.17], [-2.85, 0.08, 20.32], [-0.91, 8.94, 31.08], [-1.3, 1.46, 30.12], [-7.58, -3.98, 29.41], [-1.3, 1.46, 27.93], [-7.58, -3.98, 27.13], [-0.91, 8.94, 26.36], [-7.59, -3.98, 24.88], [-0.93, 8.96, 24.15], [-1.28, 1.48, 23.35], [-0.97, -0.48, 21.93], [-1.33, 1.54, 21.07], [-7.85, -4.27, 20.32], [-2.09, 5.54, 31.08], [-2.48, 7.58, 30.12], [-0.51, 6.9, 29.41], [-2.48, 7.58, 27.93], [-0.51, 6.9, 27.13], [-2.08, 5.54, 26.36], [-0.53, 6.9, 24.88], [-2.08, 5.54, 24.14], [-2.48, 7.59, 23.34], [-2.12, 5.5, 21.79], [-2.51, 7.54, 21.03], [-0.54, 6.87, 21.92], [-5.63, 4.86, 31.08], [-6.01, -2.63, 30.12], [-4.05, 6.22, 29.41], [-6.01, -2.62, 27.93], [-4.05, 6.22, 27.13], [-5.62, 4.86, 26.36], [-4.04, 6.22, 24.88], [-5.65, 4.88, 24.16], [-6.02, -2.61, 23.3], [-5.83, 4.9, 21.92], [-5.92, -2.67, 20.92], [-4.1, 6.22, 22.01], [-6.8, 1.46, 31.08], [-7.19, 3.5, 30.12], [-5.22, 2.82, 29.41], [-7.19, 3.5, 27.93], [-5.22, 2.82, 27.13], [-6.8, 1.46, 26.36], [-5.23, 2.83, 24.9], [-6.8, 1.45, 24.17], [-7.22, 3.49, 23.39], [-6.78, 1.26, 21.94], [-7.2, 3.41, 21.13], [-5.28, 2.83, 22.11], [-7.98, -1.94, 31.08], [-0.12, 4.86, 30.12], [-6.4, -0.58, 29.41], [-0.12, 4.86, 27.93], [-6.4, -0.58, 27.13], [-7.97, -1.94, 26.36], [-6.4, -0.58, 24.88], [-7.96, -1.94, 24.14], [-0.11, 4.84, 23.33], [-7.83, -1.97, 21.82], [-0.14, 4.89, 21.02], [-6.15, -0.48, 20.32], [-3.27, 2.14, 31.08], [-3.66, 4.18, 30.12], [-1.69, 3.5, 29.41], [-3.66, 4.18, 27.93], [-1.69, 3.5, 27.13], [-3.26, 2.14, 26.36], [-1.68, 3.51, 24.88], [-3.26, 2.13, 24.2], [-3.66, 4.17, 23.38], [-3.22, 2.09, 21.96], [-3.76, 4.16, 21.16], [-1.66, 3.51, 21.84]], "largest_force_eV_per_A": 0.027}, "notes_on_the_results": {"warnings": ["The interface has rearranged, moving an atom of H in YH₂ by 1.8 Å. The work includes that, and another search could end elsewhere."]}, "run_times": ["structure search with the learned potential PET-MAD and D3 (156 atoms): 297 s on 16 vCPUs (AMD EPYC).", "r²SCAN+rVV10 relaxation of a slab in our DFT code, 3 runs (72 to 156 atoms): 34 to 252 s each on 16 vCPUs (AMD EPYC).", "r²SCAN+rVV10 single point of a slab in our DFT code, 3 runs (72 to 156 atoms): 56 to 329 s each on 16 vCPUs (AMD EPYC, Intel Xeon)."]}